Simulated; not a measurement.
{"formula": "EuF2", "space_group": "Fm-3m", "property": "the elastic constants, and the bulk, shear and Young's moduli", "method": {"name": "small strains, starting from the crystal as relaxed in rVV10", "program": "VASP 6.6.1", "run_in": "rVV10", "as_run": ["VASP strained the relaxed crystal, in rVV10."], "in_general": "The cell is strained slightly along each independent direction, its atoms are relaxed, and the elastic constants are read from the stresses, in the ground state's own method and magnetic order. The moduli are Hill's means for a dense polycrystal at 0 K. They say how a perfect crystal gives at first, and nothing of when it yields or breaks. Our DFT code, VASP or ABINIT gives the forces and stresses, and our own scripts fit the constants to them. Outside our DFT code they also relax the atoms, and they correct VASP's stress for its cutoff.", "caveats": ["The ground state's runs didn't search the filling of the open d or f shell, so a state of lower energy, perhaps with a gap, may have been missed."]}, "notes": ["VASP strained the relaxed crystal, in rVV10."], "structure": {"cell": {"a": 5.833}, "sites": [["Eu", "4a", 0, 0, 0], ["F", "8c", 0.25, 0.25, 0.25]], "relaxed_in": "rVV10", "starting_structure": "a measured one from the Crystallography Open Database"}, "values": {"bulk_modulus_in_GPa": 76, "shear_modulus_in_GPa": 30, "Young's_modulus_in_GPa": 79}, "notes_on_the_results": {"notes": ["Elastic constants in GPa (atoms relaxed under strains of about 2%): C₁₁ = 116, C₁₂ = 56.1, C₄₄ = 29.8.", "A polycrystal, by Hill's mean: bulk modulus 76.2 GPa, shear modulus 30.0 GPa, Young's modulus 79.5 GPa, Poisson's ratio 0.33."]}, "run_times": {"this_calculation": ["The learned potential PET-OMat, finite-difference Hessian to precondition DFT's relaxation, 3 runs (3 atoms): 1 to 8 s each on 4 vCPUs (Intel Xeon), summing to 17 s.", "VASP, rVV10 relaxation in a fixed cell for the elastic constants, 3 runs (3 atoms, 18×18×18 k-mesh, spin-polarised): from 1.9 min (1 step) to 15 min (3 steps) on 16 vCPUs, summing to 30 min.", "Together these used 7.9 vCPU-hours."]}}